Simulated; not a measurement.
{"formula": "RbYbCl3", "space_group": "P6_3/mmc", "property": "refractive index and optical absorption", "method": {"name": "r²SCAN+rVV10 by independent particles, moved to HSE06's gap, without excitons, local fields, phonons or spin–orbit coupling", "program": "dft", "known_error": "We have no test on compounds of ytterbium, and in our tests on 54 other crystals with direct gaps over 1.2 eV, it missed the refractive index measured below the gap by 3% on average."}, "notes": ["The onsets share the error of HSE06's gap. In our tests on two compounds of divalent ytterbium, HSE06's gap without spin–orbit coupling was 0.3 and 0.85 eV narrower than the measured one.", "HSE06 puts ytterbium's filled 4f levels too high, so a gap that starts from them is too narrow, and far too narrow with the coupling.", "The remaining notes are on the crystal's structure and ground state.", "r²SCAN binds trivalent Yb too weakly, by about 0.6 eV for each Yb atom beyond its usual error, and divalent YbCl₂ by 0.4, in our tests against measurement.", "r²SCAN puts ytterbium's filled 4f states too high, so the real gap may be much wider than r²SCAN's.", "With spin–orbit coupling a gap in r²SCAN+rVV10 is usually too narrow, so it needn't be nearer the real one than the gap without."], "caution": "Some of these results are doubtful; see the notes after them.", "values": {"refractive_index_at_long_wavelengths": 1.7, "electronic_permittivity": 2.91, "refractive_index_at_589_nm": 1.78, "refractive_index_at_589_nm_by_polarisation": {"across c": 1.69, "along c": 1.96}, "birefringence_at_long_wavelengths": 0.152, "birefringence_at_589_nm": 0.27, "abbe_number": null, "onset_of_direct_absorption_at_1_per_μm_eV": 2.62, "onset_above_band_gap_eV": 0.02, "onset_of_direct_absorption_at_10_per_μm_eV": 3.07, "direct_absorption_at_589_nm_per_μm": 0, "efficiency_of_an_ideal_solar_cell_0.5_μm_thick_by_direct_absorption_percent": 10.0}, "structure": {"cell": {"a": 7.194, "c": 6.695}, "sites": [["Rb", "2c", "1/3", "2/3", 0.25], ["Yb", "2a", 0, 0, 0], ["Cl", "6h", 0.8301, 0.6602, 0.25]], "relaxed_in": "r²SCAN+rVV10", "starting_structure": "a calculated one from the Alexandria database"}, "ground_state": {"method": "r²SCAN+rVV10", "program": "dft", "energy_above_hull_meV_per_atom": 72, "magnetic_order": "none"}, "notes_on_the_results": {"notes": ["The shift to HSE06's gap, of 2.15 eV, is probably set by d or f levels. It would then be false for the other transitions, and this spectrum far from the real one.", "Every transition is moved up by 2.15 eV, which makes the least direct gap 2.61 eV, as in HSE06. That is also its band gap, to within 0.02 eV.", "The transition across r²SCAN+rVV10's least direct gap, at Γ, is weak: its Kane energy 2|p|²/m is 0.09 eV, as a mean over polarisations (0.00 across c and 0.26 along c). That is summed over the 4 transitions within about 0.03 eV of the lowest. No transition at that point up to 3.0 eV higher has a mean Kane energy of 1 eV.", "Some polarisation reaches 1 per μm at 2.61 eV, and at 2.99 eV all of them do, a spread of 0.39 eV. By axis, it is first reached at 2.99 eV across c and 2.61 eV along c.", "Up to 10 eV, the mean ε₂, smoothed by 0.1 eV, has peaks of 1.5 at 3.1 eV and 1.6 at 4.7 eV.", "The mean index rises by 0.1261 from 656 to 486 nm, for an Abbe number of 6.2, which doesn't count, since the crystal absorbs at or near those wavelengths.", "The mean indices, the absorption, its onsets and the efficiency are from n and k averaged over the three principal polarisations, whose permittivities are the eigenvalues of the complex tensor. The electronic permittivity is the mean of those eigenvalues in the static limit, and so needn't be the mean index squared.", "Sunlight (AM1.5G) offers 5.1 mA/cm² above the band gap of 2.60 eV, of which a film 500 nm thick on a mirror, with no reflection at its front, absorbs 4.7. With only the radiative loss of a perfect absorber with that gap, a film's efficiency would be 10.0%. That is as uncertain as the absorption near the edge.", "The shift exceeds the gap that it corrects, so the strength of the absorption near the edge is uncertain. r²SCAN+rVV10 misplaces the f levels of Yb, so the transitions from or to them are unreliable.", "Spin–orbit coupling, which is left out, narrows the least direct gap by 0.63 eV, and may move the onsets by as much. The absorption at 589 nm could then be much stronger. A solar cell's efficiency could be far from this one.", "The remaining notes are on the crystal's structure and ground state.", "The crystal lies 72 meV per atom above another structure of this formula, one built by analogy with a form of RbSrCl₃, in space group Pnma."]}, "run_times": {"this_property": ["HSE06 single point with band energies (10 atoms, 4×4×4 k-mesh, bands at 2 k-points): 90 s on 16 vCPUs (Intel Xeon).", "r²SCAN+rVV10 single point with independent-particle optics (10 atoms, 150 k-points, 117 bands, k·p interpolation between the k-points): 39 s on 4 vCPUs (Intel Xeon).", "r²SCAN+rVV10 single point with independent-particle optics (10 atoms, 150 k-points, 1 k-point for the optics, 24 empty bands): 21 s on 4 vCPUs (Intel Xeon).", "Together these used 28 vCPU-minutes."]}}